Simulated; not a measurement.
{"formula": "Na2Fe2NpO6", "space_group": "Cm", "property": "effective masses", "method": {"name": "r²SCAN+U without spin–orbit coupling or phonons, as the bare bands' conductivity masses, averaged over each edge's carriers at 300 K", "program": "The DFT code and BoltzTraP2 26.3.1"}, "notes": ["A carrier's mass is the harmonic mean over directions.", "The distance to the next band is the least at one k-point, among the states within 0.1 eV of the edge.", "The masses are averaged over magnetic domains.", "The moments are held in their order, which a real crystal may have lost at 300 K. Another order, even of nearly the same energy, can halve or double a heavy mass.", "Values are capped at 50 mₑ. A heavier mass is only rough, and the interpolation's noise can make it far too light.", "These masses can depend strongly on the U, and with the same U two codes differed by a quarter in one of our tests. Real carriers in such a crystal may hop as small polarons, which are left out.", "In reality an actinide's 5f bands are much changed by spin–orbit coupling and by correlation, which are left out, so the figures for any edge that is made of them are only a rough guide.", "The remaining notes are on the crystal's structure and ground state.", "A partly filled 5f shell has several states in r²SCAN, and a calculation can end in one that is up to 0.1 eV per atom above the lowest, with another gap and another ranking of the magnetic orders. An order of the 5f electrons can distort a crystal far more here than it really does: in our tests it strained a cubic one by 3.5%.", "The ground state's moments on neptunium are the spins alone, without the orbital moments that spin–orbit coupling brings. The real moments on neptunium, and their order, may be quite different, or they may vanish.", "r²SCAN puts the filled 5f levels of neptunium too high and the empty ones too low, so the real gap may be much wider than r²SCAN's, as it was by 1.5 to 2 eV in our tests of three dioxides.", "With spin–orbit coupling a gap in r²SCAN+U is usually too narrow, so it needn't be nearer the real one than the gap without.", "r²SCAN+U can choose the wrong magnetic order, or give one to a crystal that really has none."], "caution": "Some of these results are doubtful; see the notes after them.", "values": {"electron_mass_mₑ": "over 50", "electron_masses_by_direction_mₑ": {"along a": "over 50", "along b": "over 50", "normal to the ab plane": "over 50"}, "electron_density_of_states_mass_mₑ": 26, "effective_density_of_conduction_states_at_300_K_per_cm3": 3.3e+21, "distance_to_the_next_conduction_band_of_its_spin_eV": 0.03, "hole_mass_mₑ": "over 50", "hole_masses_by_direction_mₑ": {"along b": 28, "at 12° from a": "over 50", "at 12° from the normal to the ab plane": "over 50"}, "hole_density_of_states_mass_mₑ": 23, "effective_density_of_valence_states_at_300_K_per_cm3": 2.8e+21, "distance_to_the_next_valence_band_of_its_spin_eV": 0.06}, "structure": {"cell": {"a": 5.545, "b": 9.316, "c": 5.898, "beta": 110.91}, "sites": [["Na", "4b", 0, 0.1797, 0], ["Fe", "4b", 0.0125, 0.3383, 0.4942], ["Np", "2a", 0.9984, 0, 0.5009], ["O", "2a", 0.2607, 0, 0.3104], ["O", "2a", 0.7644, 0, 0.7086], ["O", "4b", 0.2177, 0.1695, 0.6995], ["O", "4b", 0.2745, 0.3369, 0.291]], "relaxed_in": "r²SCAN+U (U = 2.5 eV on Fe)", "starting_structure": "a calculated one from the Alexandria database"}, "ground_state": {"method": "r²SCAN+U", "program": "dft", "energy_above_hull_meV_per_atom": 103, "magnetic_order": "antiferromagnetic"}, "notes_on_the_results": {"notes": ["Electrons: 67 mₑ along a, 79 along b and 300 normal to the ab plane, with a harmonic mean of 97. Their density-of-states mass, with all bands and valleys, is 26.1 mₑ. At the edge's own wavevector, the next band of its spin lies 0.05 eV higher. Among the states within 0.1 eV of the edge, that vertical distance falls to about 0.03 eV.", "Holes: 28.4 mₑ along b, 68 at 12° from a and 180 at 12° from the normal to the ab plane, with a harmonic mean of 54. Their density-of-states mass, with all bands and valleys, is 23.4 mₑ. At the edge's own wavevector, the next band of its spin lies 0.15 eV lower. Among the states within 0.1 eV of the edge, that vertical distance falls to about 0.06 eV.", "The magnetic cell is twice as large as the crystal's primitive cell. That folds the bands, so the next band can be the same one, brought from another wavevector.", "The remaining notes are on the crystal's structure and ground state.", "The crystal's relaxation began in space group C2/m with 11 atoms in the primitive cell, and didn't keep that symmetry.", "The pattern of the opposed spins is in doubt, since the order that was lowest in rougher runs seems to lack a change of structure by which the ground state gained."], "on_the_method": {"known_error": "We have no test on magnets or on bands as narrow as its electrons' and holes', whose masses depend strongly on the functional and the U, and whose real carriers often hop as small polarons."}}, "run_times": {"this_property": ["r²SCAN+U single point with band energies, 4 runs (22 atoms, 144 k-points, spin-polarised): from 4.2 min (bands at 24 k-points) to 6.1 min (bands at 109 k-points) on 16 vCPUs (Intel Xeon), summing to 21 min.", "BoltzTraP2, band interpolation and Boltzmann transport (22 atoms, 18 bands, 109 irreducible k-points): 9 s on 4 vCPUs (AMD EPYC).", "Together these used 5.5 vCPU-hours."]}}